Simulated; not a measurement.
{"formula": "FeRhP6", "space_group": "C2/m", "property": "band gap", "method": {"name": "HSE06, without phonons or spin–orbit coupling", "program": "dft", "known_error": "In our tests HSE06 closed several narrow gaps, of up to 0.3 eV, and an optical one of 0.75 eV. A zero can also be false where the real crystal has a lower symmetry."}, "notes": ["The run keeps the crystal's symmetry, so it could miss a gap that needs orbitals or charges to order.", "The remaining notes are on the crystal's structure and ground state.", "r²SCAN puts the magnetic metals Cr, Fe and Co too low in energy beside many of their compounds, so one that has been made can seem unstable, most of all where that element is among its competing phases.", "r²SCAN can give a metal moments that are too large, or that the real one lacks, and can choose the wrong order."], "caution": "The crystal's structure or ground state is in some doubt; see the notes after the results.", "values": {"band_gap_eV": 0.0, "sizes_of_the_largest_moments_within_atomic_spheres_μB": {"Fe": 1.15}}, "structure": {"cell": {"a": 11.128, "b": 7.9, "c": 7.885, "beta": 134.78}, "sites": [["Fe", "4e", 0.25, 0.25, 0], ["Rh", "4f", 0.25, 0.25, 0.5], ["P", "4i", 0.138, 0, 0.2807], ["P", "4i", 0.1458, 0, 0.9971], ["P", "8j", 0.0078, 0.3543, 0.6502], ["P", "8j", 0.1463, 0.3579, 0.1383]], "relaxed_in": "r²SCAN", "starting_structure": "a calculated one from the Alexandria database"}, "ground_state": {"method": "r²SCAN", "program": "dft", "energy_above_hull_meV_per_atom": 44, "band_gap_eV": 0.0, "magnetic_order": "antiferromagnetic"}, "notes_on_the_results": {"notes": ["The bands touch, cross or nearly do, so any gap is under 0.05 eV.", "The band edges aren't followed once the gap has closed, so how far the bands overlap or have crossed is unknown.", "The remaining notes are on the crystal's structure and ground state.", "The ground state's bands, in r²SCAN, touch or overlap only slightly, and that functional can close a real gap."]}, "run_times": {"this_property": ["HSE06 single point with band energies, 2 runs (32 atoms, 36 k-points, spin-polarised): 2.1 min (bands at 9 k-points) and 2.2 min (bands at 12 k-points) on 32 vCPUs (AMD EPYC).", "HSE06 single point (32 atoms, 36 k-points, spin-polarised): 60 s on 32 vCPUs (AMD EPYC).", "Together these used 2.8 vCPU-hours."]}}